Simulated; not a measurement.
{"formula": "NiAl6Si2", "space_group": "P-62m", "property": "electric field gradients and quadrupole couplings", "method": {"name": "r²SCAN", "program": "our DFT code", "known_error": "In our tests on 74 crystals, 83 quadrupole couplings of various elements lay typically 10% from the measured ones, and within 25% four times in five, though small ones can be far off."}, "notes": ["The gradients are for atoms at rest. Vzz is the tensor's principal value of largest size. A coupling is the size of eQVzz/h, for the isotope's tabulated quadrupole moment Q (Stone, IAEA, INDC(NDS)-0833, 2021). A site's number counts its element's sites in the structure's order.", "The gradient at Ni is less sure than the known error says. In our repeats of gradients over 0.3 × 10²¹ V/m² that passed our other checks, our DFT code's and VASP's sizes differed by over a quarter at 17 of 48 sites of Ni and 12 of 44 of Ir, against 4% of all others."], "caution": "Some of these results are doubtful; see the notes after them.", "structure": {"cell": {"a": 6.521, "c": 3.715}, "sites": [["Ni", "1a", 0, 0, 0], ["Al", "3f", 0.3807, 0, 0], ["Al", "3g", 0.7544, 0, 0.5], ["Si", "2d", "1/3", "2/3", 0.5]], "relaxed_in": "r²SCAN", "starting_structure": "a calculated one from the Alexandria database"}, "values": {"sites": {"Ni": {"Vzz_1e21_V_per_m2": 0.38, "asymmetry": 0.0, "isotope": "61Ni", "quadrupole_coupling_size_MHz": 1.51, "highest_NQR_line_MHz": 0.753}, "Al1": {"Vzz_1e21_V_per_m2": -2.23, "asymmetry": 0.68, "Vzz_axis": "at right angles to c (towards a neighbouring Ni)", "isotope": "27Al", "quadrupole_coupling_size_MHz": 7.92, "highest_NQR_line_MHz": 2.21}, "Al2": {"Vzz_1e21_V_per_m2": 0.76, "asymmetry": 0.76, "Vzz_axis": "at right angles to c", "isotope": "27Al", "quadrupole_coupling_size_MHz": 2.69, "highest_NQR_line_MHz": 0.741}, "Si": {"Vzz_1e21_V_per_m2": 0.99, "asymmetry": 0.0}}}, "ground_state": {"method": "r²SCAN", "program": "our DFT code", "energy_above_hull_meV_per_atom": 77, "magnetic_order": "none"}, "notes_on_the_results": {"notes": ["By Löwdin's projections, Al1's p orbital along the axis of Vzz holds 0.73 electrons, and the two across it 0.57 each on average; Al2's p orbital along the axis of Vzz holds 0.66 electrons, and the two across it 0.75 each on average. These counts move charge from anions to cations, so they compare only between sites with like neighbours, and to about 0.03 electron. In our tests an imbalance of under 0.2 electron followed the gradient poorly.", "At Ni and Si, a coarser mesh of k-points may change the gradient by up to a quarter, or by 0.04 × 10²¹ V/m² where it is small."]}, "run_times": {"this_property": ["Our DFT code, r²SCAN single point with electric field gradients (9 atoms, 3,718 k-points): 12 s on 16 vCPUs (AMD EPYC).", "Our DFT code, r²SCAN single point with electric field gradients (9 atoms, 1,700 k-points): 25 s on 4 vCPUs (AMD EPYC).", "Our DFT code, r²SCAN single point (9 atoms, 832 k-points): 21 s on 4 vCPUs (AMD EPYC).", "Together these used 6.3 vCPU-minutes."]}}